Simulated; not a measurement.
{"formula": "CuP2TeO8", "space_group": "P2_1/m", "property": "effective masses", "method": {"name": "r²SCAN without spin–orbit coupling or phonons, as the bare bands' conductivity masses, averaged over each edge's carriers at 300 K", "program": "The DFT code and BoltzTraP2 26.3.1", "known_error": "We have no test on magnets or on bands as narrow as its electrons' and holes', whose masses depend strongly on the functional, and whose real carriers often hop as small polarons."}, "notes": ["A carrier's mass is the harmonic mean over directions.", "The distance to the next band is the least at one k-point, among the states within 0.1 eV of the edge.", "The moments are held in their order, which a real crystal may have lost at 300 K. Another order, even of nearly the same energy, can halve or double a heavy mass.", "The remaining notes are on the crystal's structure and ground state.", "r²SCAN binds monovalent Cu in oxides too weakly against divalent Cu and the metal, by about 0.1 eV for each Cu atom in our test against measurement. So it makes Cu₂O unstable against CuO and Cu, though the real one is stable.", "r²SCAN can choose the wrong magnetic order, or give one to a crystal that really has none."], "caution": "Some of these results are doubtful; see the notes after them.", "values": {"electron_mass_mₑ": 8.9, "electron_masses_by_direction_mₑ": {"at 10° from [101]": 4.3, "along b": 12, "at 26° from a": 50}, "electron_density_of_states_mass_mₑ": 9.1, "effective_density_of_conduction_states_at_300_K_per_cm3": 6.9e+20, "distance_to_the_next_conduction_band_of_its_spin_eV": 0.06, "hole_mass_mₑ": 4.2, "hole_masses_by_direction_mₑ": {"along b": 1.7, "at 9° from the normal to the ab plane": 11, "at 9° from a": 21}, "hole_density_of_states_mass_mₑ": 6.3, "effective_density_of_valence_states_at_300_K_per_cm3": 4e+20, "distance_to_the_next_valence_band_of_its_spin_eV": 0.01}, "structure": {"cell": {"a": 4.957, "b": 6.39, "c": 9.831, "beta": 102.72}, "sites": [["Cu", "2e", 0.2164, 0.25, 0.1954], ["P", "2e", 0.7395, 0.25, 0.4017], ["P", "2e", 0.8597, 0.25, 0.8828], ["Te", "2e", 0.2646, 0.25, 0.6693], ["O", "2e", 0.1574, 0.25, 0.8431], ["O", "2e", 0.4282, 0.25, 0.386], ["O", "2e", 0.8658, 0.25, 0.5611], ["O", "2e", 0.9226, 0.25, 0.0394], ["O", "4f", 0.3066, 0.5586, 0.1837], ["O", "4f", 0.1529, 0.5629, 0.6688]], "relaxed_in": "r²SCAN", "starting_structure": "a calculated one from the Materials Project"}, "ground_state": {"method": "r²SCAN", "program": "dft", "energy_above_hull_meV_per_atom": 22, "magnetic_order": "antiferromagnetic"}, "notes_on_the_results": {"notes": ["The gap of these bands, 1.79 eV, is well under HSE06's, 4.08, but HSE06 can overstate the gaps of such compounds, so either may be the nearer.", "The magnetic cell is twice as large as the crystal's primitive cell. That folds the bands, so the next band can be the same one, brought from another wavevector.", "The remaining notes are on the crystal's structure and ground state.", "The crystal's relaxation moved far from the starting structure.", "Without a U, the gap in r²SCAN of a compound with moments on an open d shell can be several times too narrow."]}, "run_times": {"this_property": ["r²SCAN single point with band energies, 10 runs (48 atoms, 72 k-points, spin-polarised): from 50 s (bands at 2 k-points) to 3.2 min (bands at 160 k-points) on 16 vCPUs (AMD EPYC), summing to 24 min.", "BoltzTraP2, band interpolation and Boltzmann transport (48 atoms, 20 bands, 571 irreducible k-points): 8 s on 4 vCPUs (Intel Xeon).", "Together these used 6.5 vCPU-hours."]}}